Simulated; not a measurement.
{"formula": "BaPt3In4", "space_group": "P4/mmm", "property": "optical response and colour of a metal", "method": {"name": "r²SCAN", "program": "dft", "known_error": "In our tests on 21 metals, its reflectance near 633 nm missed the measured one by 4 percentage points in the median, but by 19 to 28 in copper, TiN and AuAl₂, and in an earlier test by 38 in VN."}, "notes": ["The spectrum is that of independent particles, without local fields or spin–orbit coupling. The free electrons' damping isn't calculated, but taken as 0.1 eV. The transitions between bands are smeared by 0.1 eV, and their lifetimes, which would smooth peaks and dips, are left out.", "A reflectance is a flat surface's at normal incidence, and the colour is that of its mirror reflection in daylight. They and ε are means over polarisations. The film is free-standing and has that mean ε, and the sunlight is AM1.5G. The sphere is far smaller than the wavelength, and a value for a range is a mean over photon energy.", "The lowest plasmon is taken as the first energy at which ε₁ rises through zero with an ε₂ under 2, or under 5 if that zero is sharp. The strongest peak of energy loss can lie far higher. Over 8 eV ε₁ often grazes zero, so the plasmon can be many eV wide, and another zero could have counted. Its energy hasn't been tested against measurement."], "values": {"unscreened_plasma_energy_of_free_electrons_eV": 5.15, "least_unscreened_plasma_energy_over_polarisations_eV": 4.49, "polarisation_of_plasmon_and_onset": "across c", "lowest_plasmon_eV": 11.57, "interband_onset_eV": null, "reflectance_percent": {"450 nm": 50, "550 nm": 54, "633 nm": 59, "650 nm": 61}, "permittivity_at_633_nm": {"ε1": -7.0, "ε2": 10}, "interband_ε2": {"0.5 eV": 73, "0.75 eV": 54, "1 eV": 33, "1.25 eV": 23, "1.5 eV": 14, "2 eV": 9.6, "3 eV": 8.3, "5 eV": 4.4}, "plasmonic_quality_−ε1/ε2_at_633_nm": 0.7, "colour_CIELAB": {"L*": 79, "a*": 4, "b*": 5, "C*": 6}, "sunlight_absorbed_by_an_opaque_piece_percent": 33, "daylight_through_a_10_nm_film_percent": 39, "width_of_hyperbolic_range_eV": 0.0, "absorption_of_a_small_sphere_in_water_um2_per_um3": {"400 to 700 nm": 26, "700 to 1350 nm": 4.9}, "mean_interband_ε2_from_800_to_2500_nm": 37}, "structure": {"cell": {"a": 4.565, "c": 8.985}, "sites": [["Ba", "1a", 0, 0, 0], ["Pt", "1b", 0, 0, 0.5], ["Pt", "2h", 0.5, 0.5, 0.1513], ["In", "4i", 0, 0.5, 0.3242]], "relaxed_in": "r²SCAN", "starting_structure": "a guess, made by putting other elements into another crystal's structure, and relaxing or resizing it with learned potentials"}, "ground_state": {"method": "r²SCAN", "program": "dft", "energy_above_hull_meV_per_atom": 21, "magnetic_order": "none"}, "notes_on_the_results": {"notes": ["The free electrons' plasma energy is 5.15 eV (5.5 across c and 4.5 along c). The plasmon is given for light polarised across c, where the crystal conducts best. That polarisation's ε₁ first rises through zero at 6.46 eV, but with an ε₂ of 3.6 that is too damped to count as a plasmon. With such a loss a zero counts only if its width is under a fifth of its energy, and this one's width is 3.12 eV. The lowest zero that is sharp, or has little loss, is the plasmon at 11.57 eV.", "Up to 8 eV, the mean ε₂ of the transitions between bands has a local peak of 5.1 at 7.2 eV. For light polarised across c, the ε₂ of the transitions between bands is already over 1 at 0.3 eV, the lowest energy that is looked at, so no onset is given. A clear window, in which it stays under 1 just above the plasmon, is looked for only where the plasmon lies under 5 eV.", "At 633 nm, by axis, ε is −3.4 + 10i across c and −14 + 9.7i along c. Depending on the polarisation, it reflects 51% across c and 76% along c, a contrast of 26 points by the unrounded values.", "The absorption of a small sphere of it in water has no strong, clear peak between 0.5 and 5 eV, but rises to 114 μm² per μm³ by 5 eV. The sphere's plasmon needs ε₁ near −3.5 and a small ε₂.", "From 3.23 eV to 3.83 eV, ε₁ is negative for one polarisation and positive for another, and that is the widest of several such stretches. But to count as hyperbolic it has to be larger in size than ε₂ in both, and no such range is 0.05 eV wide. Within that stretch it comes nearest at 3.40 eV, where ε is −2.0 + 9.0i across c and 0.92 + 7.6i along c."]}, "run_times": {"this_property": ["r²SCAN single point with independent-particle optics (8 atoms, 300 k-points, 75-point k-mesh for the optics, 135 bands, k·p interpolation between the k-points): 57 s on 4 vCPUs (AMD EPYC)."]}}